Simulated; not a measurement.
{"formula": "V2Cr3", "space_group": "I4/mmm", "property": "plasma frequency and Fermi velocity", "method": {"name": "r²SCAN", "program": "The DFT code and BoltzTraP2 26.3.1", "known_error": "In our tests on 28 metals, its plasma frequencies missed the measured ones by 13% in the median and were mostly too high, most of all in the magnets Fe and FeSn, at 1.7 and 2.6 times the measured."}, "notes": ["BoltzTraP2 interpolated the bands from 1020 irreducible k-points. The sums over the Fermi surface are at 300 K, without spin–orbit coupling. The plasma frequency is Drude's, unscreened. All electrons are taken to have one mean free path λ, which isn't calculated. Correlations that make electrons heavier are left out.", "These are the figures of the magnetic order that is given, and can change much with that order.", "The remaining notes are on the crystal's structure and ground state.", "r²SCAN puts the magnetic metals Cr, Fe and Co too low in energy beside many of their compounds, so one that has been made can seem unstable, most of all where that element is among its competing phases.", "r²SCAN can give a metal moments that are too large, or that the real one lacks, and can choose the wrong order."], "values": {"plasma_frequency_eV": 4.91, "rms_fermi_velocity_1e5_m_per_s": 3.9, "resistivity_times_mean_free_path_1e-16_ohm_m2": 8.7, "lowest_plasma_frequency_eV": 3.33, "highest_plasma_frequency_eV": 5.54, "resistivity_times_mean_free_path_along_best_axis_1e-16_ohm_m2": 6.75, "resistivity_times_mean_free_path_along_worst_axis_1e-16_ohm_m2": 20.7}, "structure": {"cell": {"a": 2.937, "c": 14.774}, "sites": [["V", "4e", 0, 0, 0.4021], ["Cr", "2a", 0, 0, 0], ["Cr", "4e", 0, 0, 0.2018]], "relaxed_in": "r²SCAN", "starting_structure": "a calculated one from the Alexandria database"}, "ground_state": {"method": "r²SCAN", "program": "dft", "energy_above_hull_meV_per_atom": 25, "magnetic_order": "antiferromagnetic"}, "notes_on_the_results": {"notes": ["The plasma frequency is 5.54 eV in the ab plane and 3.33 along c, with a root mean square of 4.91. On their own k-mesh, these sums have 0.77 states per eV and atom at the Fermi level.", "The resistivity times λ is 6.75 × 10⁻¹⁶ Ω m² in the ab plane and 20.7 along c, with a harmonic mean of 8.70."]}, "run_times": {"this_property": ["r²SCAN single point with band energies, 8 runs (10 atoms, 800 k-points, spin-polarised): from 16 s (bands at 77 k-points) to 44 s (bands at 510 k-points) on 16 vCPUs (AMD EPYC), summing to 3.4 min.", "BoltzTraP2, band interpolation and Boltzmann transport, 4 runs (10 atoms, 16 bands): from 7 s (77 irreducible k-points) to 15 s (1,020 irreducible k-points) on 4 vCPUs (AMD EPYC), summing to 38 s.", "Together these used 56 vCPU-minutes."]}}